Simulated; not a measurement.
{"material": "amorphous Si₇₂Ca₂₈ oxynitride with 17% N", "nominal_atomic_percent": {"Ca": 10.83, "N": 10.42, "O": 50.89, "Si": 27.85}, "how_its_cells_were_made": "The learned potential PET-MAD-S 1.6 cooled 6 melts of about 97 atoms (starting temperature 3900 to 4300 K) at 86 to 94 K/ps, with its pressure corrected to DFT's, to 45% of their starting temperature, and then to 300 K in a few ps. VASP, in r²SCAN+rVV10 without spin, then relaxed each glass's atoms and volume at 0 K. Springs kept the hot anions from pairing. So fast a quench leaves more disorder than a real glass has, and the composition may really crystallise or unmix.", "cell": "Number 5 of 6. One cell's values scatter about the glass's.", "atoms_in_the_cell": {"Ca": 11, "N": 10, "O": 50, "Si": 27}, "structure": {"method": "A learned potential's quench, last relaxed in r²SCAN+rVV10 by our DFT code.", "cubic_cell_side_angstrom": 11.096, "positions_angstrom": {"Ca": [[1.51, 1.96, 2.48], [8.93, 3.99, 2.23], [9.22, 9.41, 5.0], [4.81, 3.53, 6.58], [6.52, 8.0, 1.8], [10.18, 5.57, 6.03], [7.1, 2.78, 9.87], [9.79, 7.53, 1.86], [4.46, 8.17, 5.44], [11.03, 4.7, 10.82], [2.25, 0.36, 5.88]], "N": [[7.9, 8.66, 8.53], [9.43, 6.83, 10.54], [5.24, 10.12, 4.82], [7.79, 0.49, 9.22], [1.59, 5.65, 9.53], [6.65, 1.02, 5.3], [7.97, 11.01, 3.46], [8.53, 5.36, 4.43], [4.0, 5.32, 4.85], [3.99, 7.44, 2.93]], "O": [[8.25, 9.39, 1.21], [4.29, 6.29, 9.69], [6.07, 9.69, 10.17], [7.51, 7.63, 5.87], [1.5, 11.07, 3.65], [10.59, 7.57, 4.83], [9.48, 0.96, 5.48], [0.51, 6.85, 7.13], [4.29, 9.1, 0.93], [6.29, 2.47, 0.77], [8.14, 2.73, 3.96], [6.8, 5.93, 10.2], [2.67, 7.02, 0.53], [3.8, 2.42, 1.77], [0.19, 2.56, 0.55], [8.21, 7.99, 3.5], [4.82, 4.87, 2.28], [5.56, 4.12, 8.7], [3.45, 9.73, 6.82], [6.13, 6.57, 3.89], [11.02, 5.57, 2.04], [4.3, 1.22, 6.5], [9.67, 2.08, 8.01], [3.25, 4.46, 0.16], [4.55, 0.52, 0.15], [1.46, 10.3, 8.43], [10.99, 3.3, 3.31], [0.45, 9.36, 6.34], [6.85, 3.91, 6.1], [9.52, 3.49, 5.98], [7.9, 6.11, 1.49], [6.05, 6.62, 7.78], [1.11, 5.23, 4.63], [8.72, 4.22, 10.94], [9.92, 10.69, 7.69], [2.56, 7.82, 8.24], [9.42, 0.82, 1.34], [0.82, 0.11, 1.13], [2.21, 4.21, 2.53], [8.87, 6.55, 7.86], [2.51, 5.39, 6.97], [3.58, 9.83, 9.59], [10.65, 8.5, 8.85], [10.46, 0.56, 10.01], [10.37, 9.83, 2.71], [6.06, 10.37, 7.52], [0.71, 1.93, 6.32], [5.49, 0.59, 2.56], [1.75, 8.9, 2.04], [2.21, 7.44, 5.31]], "Si": [[5.15, 1.53, 1.28], [6.99, 10.15, 8.87], [6.2, 0.01, 3.89], [1.81, 6.39, 8.08], [0.89, 10.21, 2.45], [7.66, 6.77, 4.39], [0.06, 9.71, 7.93], [9.26, 7.68, 9.13], [7.46, 7.37, 7.48], [8.19, 5.77, 11.03], [10.25, 2.09, 6.46], [2.93, 5.89, 10.5], [3.16, 8.09, 1.67], [4.62, 10.08, 10.76], [10.76, 1.07, 0.4], [9.36, 0.69, 8.8], [5.65, 5.66, 9.09], [0.71, 7.84, 5.8], [0.71, 4.65, 3.11], [2.85, 9.41, 8.25], [4.64, 6.0, 3.46], [5.45, 0.1, 6.21], [8.14, 1.22, 4.6], [2.51, 5.75, 5.36], [8.09, 3.92, 5.16], [8.9, 10.54, 2.07], [3.59, 4.04, 1.66]]}}, "density": {"method": "The volume that VASP's r²SCAN+rVV10 gave after the learned potential's quench.", "known_error": "It was 4% from the measured density (root mean square) in 45 oxide glasses and dense films.", "g_per_cm3": 2.6}, "thermal_conductivity": {"method": "Calculated by the harmonic theory of Allen and Feldman, in r²SCAN+rVV10 without spin, by our plane-wave PAW DFT code. That relaxed the cell's atoms again at its volume, to 0.003 eV/Å, and found its force constants by perturbation theory, at 500 eV and Γ. They were interpolated to 4×4×4 wavevectors, with the long-ranged forces of the Born charges. A mode's diffusivity sums its couplings to the others by the heat flux, and we gave that sum's delta function a Gaussian's standard deviation of 1.4 meV, which is four spacings of the lower half of the modes. The modes have Bose–Einstein statistics, and the structure is frozen at every temperature. Anharmonicity, the long free paths of sound waves, any electrons' heat and a film's interfaces are left out.", "known_error": "It usually reads low, and it failed its check on films. For about 55 bulk oxide glasses at room temperature, it gave a median 0.8 of the measured value, and 0.65 to 1.1 for eight in ten. About a quarter of those were measured as diffusivities, which we multiplied by our own heat capacities. For 19 oxide and nitride films the median was 0.8 too, but that range was 0.5 to 1.6, and it predicted the changes between one laboratory's films no better than assuming none. In–Zn and In–Ga–Zn oxides read 0.45 to 0.75, and no oxide of Hf or Zr could be checked. Other temperatures are nearly unchecked, and the cold values can be much lower still, as Si₃N₄'s was at 100 K.", "at_300_k_w_per_m_k": 0.861, "along_x_y_and_z_at_300_k_w_per_m_k": [0.82, 0.779, 0.983], "by_temperature_w_per_m_k": {"100 K": 0.453, "150 K": 0.617, "200 K": 0.727, "250 K": 0.804, "300 K": 0.861, "400 K": 0.937, "500 K": 0.985, "600 K": 1.02}}, "dielectric_response": {"method": "Perturbation theory in r²SCAN+rVV10 by our DFT code, on a shifted 2×2×2 mesh, with the ions' part from the harmonic modes at Γ. One soft mode can dominate that part in a cell.", "known_error": "These weren't themselves checked against measurements. In 356 oxide cells both constants were a median 2% above those of a method in VASP, whose static constant erred by about 25% against measured oxides. That one was 1.6 to 1.8 times too high for five of nine films with much La or Zr, and only 0.4 to 0.6 of the four highest measured constants, those of Nb₂O₅, SrTa₂O₆, LaLuO₃ and a bismuth borate.", "electronic_dielectric_constant": 2.66, "static_dielectric_constant": 7.01, "mean_born_charges_e": {"Ca": 2.34, "N": -2.04, "O": -1.79, "Si": 3.11}}, "run_times": ["r²SCAN+rVV10 relaxation, perturbation theory with a field and Allen–Feldman sums in our DFT code (98 atoms): 389 s on 16 vCPUs (AMD EPYC)."]}